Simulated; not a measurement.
{"formula": "GdRu2", "space_group": "P6_3/mmc", "property": "Mössbauer parameters", "of": {"nucleus": "99Ru"}, "method": {"name": "r²SCAN", "program": "dft", "known_error": "In our tests its isomer shifts missed 11 measured ones by 0.06 mm/s on average, of a range of 1.9."}, "notes": ["The parameters are for atoms at rest. Velocities are for the γ ray of 89.4 keV. The coupling is eQVzz, for the excited level's tabulated quadrupole moment Q of +231 mb (Stone, IAEA, INDC(NDS)-0833, 2021). A site's number counts its element's sites in the structure's order.", "The hyperfine field rests on the calculated magnetic order, leaves out its orbital and dipolar parts, which can be as large, and isn't given as a value. In our tests on two oxides, with parallel spins, it was 0.9 and 2.9 times the measured one.", "The isomer shift is against Ru metal, from the density at the nucleus by a straight line that is fitted to the measured shifts of 11 sites. Four of those are complex ions, which we calculated in salts of our own choice. We haven't compared this nucleus's calculated couplings with measured ones.", "Spin–orbit coupling is left out, which can move the gradients at and beside Gd. In our tests it moved some heavy elements' by next to nothing, and Bi's in Bi₂Se₃ by over half.", "The gradients are those of the magnetic state, whose order, uneven filling of the orbitals or slight distortion can give a site a gradient or an asymmetry that the structure's symmetry forbids.", "The remaining notes are on the crystal's structure and ground state.", "r²SCAN can give a metal moments that are too large, or that the real one lacks, and can choose the wrong order."], "caution": "The crystal's structure or ground state is in some doubt; see the notes after the results.", "structure": {"cell": {"a": 5.271, "c": 8.928}, "sites": [["Gd", "4f", "1/3", "2/3", 0.0665], ["Ru", "2a", 0, 0, 0], ["Ru", "6h", 0.83, 0.66, 0.25]], "relaxed_in": "r²SCAN", "starting_structure": "a calculated one from the Open Quantum Materials Database"}, "values": {"sites": {"Ru1": {"isomer_shift_mm_per_s": 0.03, "quadrupole_coupling_mm_per_s": -0.42, "Vzz_1e21_V_per_m2": -5.49, "asymmetry": 0, "Vzz_axis": "along c", "contact_hyperfine_field_T": null}, "Ru2": {"isomer_shift_mm_per_s": 0.17, "quadrupole_coupling_mm_per_s": -0.14, "Vzz_1e21_V_per_m2": -1.76, "asymmetry": 0.15, "Vzz_axis": "at right angles to c", "contact_hyperfine_field_T": null}}, "mean_isomer_shift_mm_per_s": 0.13}, "ground_state": {"method": "r²SCAN", "program": "dft", "energy_above_hull_meV_per_atom": 0, "magnetic_order": "ferrimagnetic"}, "notes_on_the_results": {"notes": ["At Ru1 the calculation gives a contact hyperfine field of +6.8 T, counted as positive along the crystal's net spin moment.", "At Ru2, a coarser mesh of k-points changes the quadrupole coupling by 0.01 mm/s.", "At Ru2 the calculation gives a contact hyperfine field of +5.3 T, counted as positive along the crystal's net spin moment.", "By Löwdin's projections, Ru1's d orbitals hold 7.30 electrons, and dxy + dx²−y² − (dxz + dyz)/2 − dz² is +0.22, with z along the axis of Vzz; Ru2's d orbitals hold 7.26 electrons, and dxy + dx²−y² − (dxz + dyz)/2 − dz² is +0.20, with z along the axis of Vzz. These counts move charge from anions to cations, so they compare only between sites with like neighbours, and to about 0.03 electron. A positive imbalance makes Vzz more positive, but uneven p orbitals, which aren't counted, often outweigh it.", "The remaining notes are on the crystal's structure and ground state.", "Learned potentials relaxed some other structures of this formula and put them higher, and DFT didn't calculate them, so one may still be lower."]}, "run_times": {"this_property": ["r²SCAN single point with electric field gradients, 2 runs (12 atoms, spin-polarised): 42 s (600 k-points) and 56 s (1,008 k-points) on 16 vCPUs (AMD EPYC).", "r²SCAN single point (12 atoms, 600 k-points, spin-polarised): 62 s on 16 vCPUs (AMD EPYC).", "Together these used 43 vCPU-minutes."]}}